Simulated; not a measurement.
{"conductor": "NiAl (CsCl type)", "boundary": "Σ5 (310)[001] symmetric tilt boundary", "disorientation_deg": 36.9, "guest": "W in place of Al", "series": ["The resistance that guests add to the Σ5 (310)[001] symmetric tilt boundary of NiAl (CsCl type)", "The resistance that W adds to conductors' grain boundaries"], "method": "Landauer transmission at zero bias between two semi-infinite perfect crystals, from plane-wave PAW DFT in our DFT code, in r²SCAN, PBEsol and LAK (the meta-GGA of Lebeda, Aschebrock and Kümmel), all on one structure. The junction's potential comes from a slab of 110 atoms, with about 15 Å or more of each crystal, k-points that span 38 Å or more, a Gaussian smearing of 0.1 eV and no search for lower electronic states. Each crystal's potential comes from a bulk run of its own. The plane waves fade out smoothly around 480 eV in r²SCAN, 360 eV in PBEsol and 570 eV in LAK. The conductance per area, G, is averaged over the electrons' energies at 300 K, with the atoms at rest, and is summed over 852 inequivalent k-points in r²SCAN, which the program refined. With G₁ and G₂ the perfect crystals' ballistic conductances, the specific resistance is 1/G − (1/G₁ + 1/G₂)/2, a formula that takes the arriving electrons' directions to be randomised. 1 fΩ m² is 10⁻¹⁵ Ω m². Those sizes and methods are of the cell with 3.86 guests per nm². The clean boundary has the same cutoffs, in its own repeat.", "structure_found_by": "The clean boundary is flat, ordered and at 0 K. 664 trials on interatomic potentials, ranked by the learned potential PET-MAD, proposed its forms, at the crystal's own composition. r²SCAN relaxed the best in a periodic bicrystal, whose boundaries are about 13 Å apart, and this is the lowest that ended soundly, or the simplest that ties with it. It was then set between two perfect crystals at r²SCAN's lattice, which were held at the offset of that bicrystal's grains, and r²SCAN relaxed the 19 Å between them again, in a slab with about 7 Å or more of each. At 1.29 guests per nm², a learned potential proposed the guest's sites, r²SCAN relaxed 4 of them, and the lowest sound one was taken. Each denser cell starts from that site in a smaller repeat, with no new search, so it needn't be the lowest form at its coverage, and whether it would form wasn't calculated. Every cell was relaxed as a bicrystal with guests at one of its two boundaries, whose grains could part and slide, and then between perfect crystals as the clean one was. The guests are an ordered array, and not a random one. The dilute guest had no moment over 0.1 μB, so no cell has spin.", "tests": "On 15 ordered grain boundaries in 11 conductors, 25 Å of each crystal in the slab changed the resistance by at most 0.5%. Relaxing a region about 10 Å thicker around each of those boundaries changed its resistance by at most 2%. As a second code, SIESTA with TBtrans repeated 200 of our smaller ordered boundaries in PBEsol, on the same structures and by the same formula. Of those, 95 had a guest, and 183 were drawn at random. It gave no result on 2 more. Our DFT code's whole resistance differed from SIESTA's by a median 1.3%, and by at most 20%. In seven null tests, in which the guest was the host's own atom in a shaken supercell, the resistance came within 1.5% of the clean boundary's, and our margin for a real change is twice that. Without the refined run, what the guests add in the main method moved by a median 0.2% of the clean boundary's resistance, and by at most 3%, in 51 cells of 19 cases. A null test at copper's coherent twin was then 3.6% off, so without that run the margin is 7% at a boundary that reflects under a tenth.", "lab_check": "We found no usable measurement of what a known amount of an impurity adds to a boundary's resistance. On elemental metals' clean boundaries this method missed its lab check, as in earlier studies, since real polycrystals resisted up to several times as much.", "the_dilute_site": {"about": "In r²SCAN, PBEsol and RPBE, on r²SCAN's structures, scaled to each method's lattice, at a fixed length and at 0 K. A negative energy favours the boundary over the guest's lowest such site in the bulk. In 20 tests, twice the area moved such an energy by about 0.04 eV on average (3 to 6% of the mean size), and by 0.2 eV at most. The lab check above isn't of these energies.", "sort": "in place of Al", "distance_from_the_boundary's_plane_A": 1.79, "segregation_energy_eV": {"r²SCAN": -0.41, "PBEsol": -0.36, "RPBE": -0.3}}, "by_coverage": [{"guests_per_nm2": 1.29, "guests'_spacing_along_their_rows_and_between_those_A": [8.6, 9.0], "doubts": ["Some of these results are doubtful; see the notes after them."], "results": {"r²SCAN": {"specific_resistance_fOhm_m2": 0.94, "conductance_per_fOhm_m2": 0.5157, "perfect_crystal's_ballistic_conductance_per_fOhm_m2": 1.0, "percent_of_channels_reflected": 48.5, "program's_estimate_of_the_k_sum's_error_in_the_conductance_percent": 1.0}, "PBEsol": {"specific_resistance_fOhm_m2": 0.916, "conductance_per_fOhm_m2": 0.5237, "perfect_crystal's_ballistic_conductance_per_fOhm_m2": 1.01, "percent_of_channels_reflected": 48.0, "program's_estimate_of_the_k_sum's_error_in_the_conductance_percent": 1.0}, "LAK": {"specific_resistance_fOhm_m2": 0.96, "conductance_per_fOhm_m2": 0.5098, "perfect_crystal's_ballistic_conductance_per_fOhm_m2": 0.998, "percent_of_channels_reflected": 48.9, "program's_estimate_of_the_k_sum's_error_in_the_conductance_percent": 0.9}}, "clean_boundary's_specific_resistance_fOhm_m2": {"r²SCAN": 0.575, "PBEsol": 0.556, "LAK": 0.595}, "added_resistance_fOhm_m2": {"r²SCAN": 0.365, "PBEsol": 0.36, "LAK": 0.365}, "added_as_percent_of_the_clean": {"r²SCAN": 64, "PBEsol": 65, "LAK": 61}, "agreement": "All 3 methods with a value have it raise the resistance, by 61% to 65%.", "in_r²SCAN": {"guest's_neighbours_within_1.25_times_its_shortest_bonds_A": {"Ni": [2.42, 2.42, 2.54, 2.54, 2.54, 2.54, 2.56, 2.56], "Al": [2.82, 2.88, 2.88, 2.94]}, "widening_over_the_clean_boundary_A": 0.01, "grains'_slide_from_the_start_A": 0.05, "largest_change_in_a_distance_under_3.5_A_from_the_start_A": 0.02, "guest's_Bader_charge_e": "left out, as the program doubted its basins"}, "notes_on_the_results": {"doubts": ["In r²SCAN and PBEsol and LAK this cell or the clean one lacks the second, refined self-consistent run, so their difference is less sure."]}}, {"guests_per_nm2": 3.86, "guests'_spacing_along_their_rows_and_between_those_A": [2.9, 9.0], "doubts": ["Some of these results are doubtful; see the notes after them."], "results": {"r²SCAN": {"specific_resistance_fOhm_m2": 0.928, "conductance_per_fOhm_m2": 0.5189, "perfect_crystal's_ballistic_conductance_per_fOhm_m2": 1.0, "percent_of_channels_reflected": 48.1, "program's_estimate_of_the_k_sum's_error_in_the_conductance_percent": 0.7}, "PBEsol": {"specific_resistance_fOhm_m2": 0.908, "conductance_per_fOhm_m2": 0.5256, "perfect_crystal's_ballistic_conductance_per_fOhm_m2": 1.01, "percent_of_channels_reflected": 47.7, "program's_estimate_of_the_k_sum's_error_in_the_conductance_percent": 0.7}, "LAK": {"specific_resistance_fOhm_m2": 0.946, "conductance_per_fOhm_m2": 0.5133, "perfect_crystal's_ballistic_conductance_per_fOhm_m2": 0.998, "percent_of_channels_reflected": 48.6, "program's_estimate_of_the_k_sum's_error_in_the_conductance_percent": 0.6}}, "clean_boundary's_specific_resistance_fOhm_m2": {"r²SCAN": 0.575, "PBEsol": 0.556, "LAK": 0.595}, "added_resistance_fOhm_m2": {"r²SCAN": 0.353, "PBEsol": 0.352, "LAK": 0.351}, "added_as_percent_of_the_clean": {"r²SCAN": 61, "PBEsol": 63, "LAK": 59}, "agreement": "All 3 methods with a value have it raise the resistance, by 59% to 63%.", "in_r²SCAN": {"guest's_neighbours_within_1.25_times_its_shortest_bonds_A": {"Ni": [2.51, 2.51, 2.62, 2.62, 2.7, 2.7, 2.72, 2.72, 2.93, 2.93], "Al": [2.8], "W": [2.86, 2.86]}, "widening_over_the_clean_boundary_A": 0.02, "grains'_slide_from_the_start_A": 0.53, "largest_change_in_a_distance_under_3.5_A_from_the_start_A": 0.84, "guest's_Bader_charge_e": "left out, as the program doubted its basins"}, "notes_on_the_results": {"doubts": ["From its start at the searched site the grains slid by 0.5 Å, and neighbours' distances changed by up to 0.8 Å. So the boundary has changed its form, and the added resistance includes that.", "In r²SCAN and PBEsol and LAK this cell or the clean one lacks the second, refined self-consistent run, so their difference is less sure."]}}], "the_boundary": {"about": "In r²SCAN, for the clean boundary in the periodic bicrystal. A bond joins unlike atoms within 3.1 Å. An atom is disturbed if its neighbours lie, as a root mean square, over a tenth of the shortest bond from their places in either grain.", "lattice_constants_A": [2.864, 2.864, 2.864], "energy_J_m2": 1.22, "excess_volume_A3_per_A2": 0.39, "repeat's_area_A2": 25.9, "the_boundary's_plane_is": "a mirror", "disturbed_atoms_per_nm2": 38.6, "net_bonds_missing_per_nm2": 15.4, "shortest_distances_A": {"bicrystal": {"Al–Al": 2.55, "Al–Ni": 2.41, "Ni–Ni": 2.36}, "bulk": {"Al–Al": 2.86, "Al–Ni": 2.48, "Ni–Ni": 2.86}}}, "structure_at_3.86_guests_per_nm2": {"guest's_place_among_the_atoms_between_counted_from_0": 17, "repeat_in_the_plane_A": [[2.8638, 0.0, 0.0], [0.0, 9.056, 0.0]], "lower_crystal": {"fills_the_heights_below_A": 3.363, "vectors_A": [[2.8638, 0.0, 0.0], [0.0, 9.056, 0.0], [0.0, -2.7168, 0.9056]], "atoms_A": [["Ni", 0.001, 0.028, 6.533], ["Al", 1.433, -0.877, 8.344]]}, "atoms_between_A": [["Al", 1.433, 3.641, 3.827], ["Ni", 0.001, 8.182, 3.801], ["Al", 1.433, 0.932, 4.739], ["Ni", 0.001, 5.477, 4.701], ["Al", 1.433, 7.29, 5.616], ["Ni", 0.001, 2.724, 5.668], ["Al", 1.433, 4.579, 6.489], ["Ni", 0.001, 0.012, 6.561], ["Ni", 0.001, 6.401, 7.415], ["Al", 1.433, 1.791, 7.499], ["Ni", 0.001, 3.709, 8.254], ["Al", 1.433, 8.191, 8.398], ["Al", 1.433, 5.487, 9.212], ["Ni", 0.001, 0.778, 9.532], ["Al", 1.433, 2.757, 10.0], ["Ni", 0.001, 7.325, 10.203], ["Ni", 0.001, 4.529, 10.999], ["W", 1.433, 0.033, 11.7], ["Ni", 0.001, 2.094, 11.73], ["Al", 1.433, 6.29, 11.838], ["Al", 1.433, 3.42, 13.123], ["Ni", 0.001, 7.631, 13.34], ["Ni", 0.001, 1.216, 13.971], ["Al", 1.433, 5.866, 14.406], ["Al", 1.433, 8.597, 15.054], ["Ni", 0.001, 4.0, 15.111], ["Al", 1.433, 2.18, 15.868], ["Ni", 0.001, 6.816, 16.099], ["Ni", 0.001, 0.431, 16.869], ["Al", 1.433, 4.933, 16.945], ["Ni", 0.001, 3.087, 17.732], ["Al", 1.433, 7.698, 17.858], ["Al", 1.433, 1.321, 18.698], ["Ni", 0.001, 5.868, 18.734], ["Al", 1.433, 4.026, 19.596], ["Ni", 0.001, 8.583, 19.66], ["Al", 1.433, 6.756, 20.547], ["Ni", 0.001, 2.224, 20.511], ["Al", 1.433, 0.424, 21.446], ["Ni", 0.001, 4.933, 21.428], ["Al", 1.433, 3.13, 22.333], ["Ni", 0.001, 7.661, 22.36]], "upper_crystal": {"fills_the_heights_above_A": 22.797, "vectors_A": [[-2.8638, 0.0, 0.0], [0.0, -9.056, 0.0], [0.0, 2.7168, 0.9056]], "atoms_A": [["Ni", 2.865, 3.131, 17.816], ["Al", 1.433, 4.037, 19.627]]}}, "run_times": ["r²SCAN relaxation between two leads, in our DFT code (74 atoms): 13 s on one H200.", "r²SCAN relaxation of a bicrystal and its third vector, in our DFT code (168 atoms): 208 s on 32 vCPUs (AMD EPYC 9755).", "r²SCAN relaxation of a bicrystal and its third vector, in our DFT code (168 atoms): 9 s on one H200.", "r²SCAN relaxation between two leads, in our DFT code (222 atoms): 583 s on 32 vCPUs (AMD EPYC 9755).", "r²SCAN transmission in our DFT code, 2 runs (110 to 330 atoms): 76 to 282 s each on one H100.", "PBEsol transmission in our DFT code, 2 runs (110 to 330 atoms): 74 to 239 s each on one H100.", "LAK transmission in our DFT code, 2 runs (110 to 330 atoms): 85 to 332 s each on one H100.", "r²SCAN transmission in our DFT code (110 atoms): 701 s on 32 vCPUs (Intel Xeon).", "PBEsol transmission in our DFT code (110 atoms): 634 s on 32 vCPUs (Intel Xeon).", "LAK transmission in our DFT code (110 atoms): 536 s on 32 vCPUs (AMD EPYC).", "r²SCAN relaxation of a bicrystal and its third vector, in our DFT code, 2 runs (56 atoms): 21 to 126 s each on 16 vCPUs (AMD EPYC, Intel Xeon 6975P-C).", "r²SCAN relaxation between two leads, in our DFT code (74 atoms): 11 s on one H100."]}